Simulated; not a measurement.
{"formula": "Sr2Rh4PtB4", "space_group": "Fmmm", "property": "Bader charges", "method": {"name": "r²SCAN, with Bader's analysis of the density", "program": "our DFT code", "known_error": "In our tests on over 100 crystals, our DFT code's and VASP's mean charges of an element differed by 0.01 e in the median, and by about 0.3 e at most, in perchlorates, where our DFT code's match a calculation with all the electrons."}, "notes": ["Sites are numbered by element in the order of the structure's list, and are given only where an element's atoms differ by 0.05 e or more.", "A Bader charge is not an oxidation state: in a salt it's usually smaller, and in an alloy it also counts how the atoms share the space.", "Our own script averages the atoms' charges, and gives any maximum of the density on a bond between two like atoms of a non-metal or metalloid to those atoms.", "Electrons between the atoms, as in an electride, count as an atom's unless the density has a maximum there.", "The values leave out spin–orbit coupling."], "values": {"mean_charges_e": {"Sr": 1.39, "Rh": -0.41, "Pt": -0.83, "B": -0.08}, "charges_of_unlike_sites_e": {"Rh1": -0.31, "Rh2": -0.51}, "mean_basin_volumes_Å3": {"Sr": 16.6, "Rh": 16.9, "Pt": 21.4, "B": 9.0}}, "structure": {"cell": {"a": 5.571, "b": 10.057, "c": 11.302}, "sites": [["Sr", "8i", 0, 0, 0.3553], ["Rh", "8e", 0.25, 0.25, 0], ["Rh", "8f", 0.25, 0.25, 0.25], ["Pt", "4a", 0, 0, 0], ["B", "16m", 0, 0.1668, 0.1289]], "relaxed_in": "r²SCAN", "starting_structure": "a calculated one, made by putting other elements into a structure from the Materials Project or the Crystallography Open Database and relaxing it with the learned potential PET-OMat"}, "ground_state": {"method": "r²SCAN", "program": "our DFT code", "energy_above_hull_meV_per_atom": 0, "magnetic_order": "none"}, "run_times": {"this_property": ["Our DFT code, r²SCAN single point with Bader charges (11 atoms, 640 k-points): 19 s on 16 vCPUs (AMD EPYC)."]}}